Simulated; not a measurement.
{"formula": "CuGaOS", "space_group": "P2_1/c", "property": "point defect", "of": {"defect": "Dy on Cu's site"}, "method": {"name": "HSE06 supercell at one k-point, with the atoms held where r²SCAN left them after a search in PBEsol, and corrected for its size, with the 4f electrons of Dy held in the core, as many as Dy³⁺ has", "program": "VASP 6.6.1, with our DFT code for the band gap and the permittivities, and pydefect 0.10.1 for the correction", "known_error": "This sort of defect wasn't checked systematically, but donors' levels deeper than 0.1 eV were 0.3 eV from measured ones on average, and anion vacancies' 0.5 eV; any level at which the 4f shell of Dy gains or loses an electron is missing, and so is any charge that needs one."}, "notes": ["Only the nearest neighbours are listed, so longer bonds may be left out.", "A shallow level's depth isn't the hybrid's own, since the model takes its mass and permittivity from the study in r²SCAN.", "The remaining notes are on the crystal's structure and ground state.", "r²SCAN puts Cu's and Ag's filled d levels too high, so such a compound's gap is typically 0.6 to 1.1 eV too narrow, and can close."], "caution": "Some of these results are doubtful; see the notes after them.", "structure": {"cell": {"a": 8.685, "b": 5.255, "c": 5.884, "beta": 86.36}, "sites": [["Cu", "4e", 0.0231, 0.2452, 0.4938], ["Ga", "4e", 0.3911, 0.0846, 0.6725], ["O", "4e", 0.468, 0.1907, 0.3785], ["S", "4e", 0.1461, 0.5139, 0.2384]], "relaxed_in": "r²SCAN", "starting_structure": "a calculated one from the Open Quantum Materials Database"}, "values": {"host_band_gap_eV": 1.34, "stable_charges": [2, 1, 0], "further_charges_may_be_stable": true, "transition_levels": [{"charges": "+2/+1", "above_valence_band_eV": 1.22, "below_conduction_band_eV": 0.12, "kind": "shallow donor"}, {"charges": "+1/0", "above_valence_band_eV": 1.31, "below_conduction_band_eV": 0.03, "kind": "shallow donor"}]}, "ground_state": {"method": "r²SCAN", "program": "our DFT code", "energy_above_hull_meV_per_atom": 90, "magnetic_order": "none"}, "notes_on_the_results": {"notes": ["Charges from +2 to 0 were calculated, in a supercell of 64 atoms whose images lie 10.5 Å apart. There, at one mean-value k-point, away from Γ, VASP relaxed ten defect structures with PBEsol, and then, with r²SCAN, the best at each charge that the defect held. A relaxation stops, often at its first step in the second functional, once it is predicted to gain under 4 meV more in the first or 8 meV in the second, and that gain is counted. One that runs out of steps may have up to 50 meV left. The size correction (after Kumagai and Oba) uses a static permittivity of 8.4 to 11.0 by axis, from our DFT code's perturbation theory with r²SCAN. That functional gives this crystal a direct gap of only 0.44 eV, so the permittivity is a rough one, from a coarse k-mesh that avoids the points of high symmetry.", "VASP then ran HSE06 on two of the defect's structures and on the perfect cell, with the atoms held. Those are the states that were stable in r²SCAN or might become so, and the hybrid hasn't tested any other charge. The valence-band top is the perfect cell's highest level, moved by r²SCAN's step from its k-point to the true top, and the gap of 1.3 eV is HSE06's by our DFT code.", "As the Fermi level rises through the gap, the defect's charge goes from +2 to +1, then 0. (+2/+1) is shallow: no deeper state of its electron was found, and a hydrogen-like model with a calculated band mass of 0.19 free-electron masses binds it by roughly 0.12 eV. (+1/0) is shallow: no deeper state of its electron was found, and a hydrogen-like model with a calculated band mass of 0.19 free-electron masses binds it by roughly 0.03 eV. No negative state was found to be stable in the gap.", "Counting from the valence-band top, the study from r²SCAN's energies, in the same gap, has (+2/+1) shallow, about 0.12 eV from the conduction-band bottom by a hydrogen-like model; (+1/0) shallow, about 0.03 eV from the conduction-band bottom by a hydrogen-like model.", "At a charge of +2, it has 4 S at 2.58 to 2.62 Å and 3 Cu at 2.93 to 3.09 Å, where Cu had 4 S at 2.28 to 2.44 Å and 3 Cu at 2.61 to 2.94 Å, and lies 0.4 Å off the site, and one Cu atom has moved 1.1 Å away from the defect's site.", "In HSE06 some of the charge is in a band at a charge of +1, so that state is left out.", "The 4f electrons of Dy are held in the core, so any band edge, level or trapping that they would bring is left out. No run was made at a negative charge, since the search stops where PBEsol shows no level of the defect's own for more electrons, so such a state isn't ruled out.", "These further numbers aren't settled. A state at a charge of +1 isn't counted, since some of the charge is in a band. If it is counted, then by HSE06's own states, at +2 and +1, (+2/+1) lies 0.27 eV inside the conduction band. The energy of so spread an electron depends on the cell. At its one k-point, the perfect crystal's lowest empty level lies 0.73 eV above the conduction-band bottom, and the electron gains up to 0.12 eV by exchange with itself."]}, "run_times": {"this_property": ["Our DFT code, r²SCAN single point (16 atoms, 36 k-points): 6 s on 4 vCPUs (AMD EPYC 9R45).", "Our DFT code, HSE06 single point (16 atoms, 75 k-points): 1.7 min on 16 vCPUs (Intel Xeon).", "Our DFT code, r²SCAN single point with band energies (16 atoms, 80 k-points, bands at 4 k-points): 20 s on 4 vCPUs (Intel Xeon).", "Our DFT code, r²SCAN DFPT permittivity and Born charges with their ground state (16 atoms, 32 k-points): 90 s on 16 vCPUs (AMD EPYC).", "Our DFT code, r²SCAN DFPT Γ-point phonons with their ground state (16 atoms, 32 k-points): 19 min on 16 vCPUs (Intel Xeon).", "pydefect, finite-size charge corrections, 8 runs: 2 to 4 s each on 4 vCPUs, summing to 21 s.", "Its runs, timed or not, include those on the perfect crystal, and the semilocal search for the defect's structures."]}}